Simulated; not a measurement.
{"formula": "C4H5LiO2", "space_group": "C2/c", "property": "one free layer's structure and bands, and the energy to peel it off the crystal", "method": {"name": "r²SCAN+rVV10, with HSE06 for the gap that is marked so", "program": "dft", "known_error": "In our tests its exfoliation energies lay within the wide scatter of measurements for three crystals and 35% under the one measurement for a fourth, the gaps of 11 monolayers were on average a fifth narrower than tunnelling spectra give on a substrate (which itself narrows them), and the ionisation energies of three dichalcogenides were within 0.15 eV of the usual values on a substrate, so that with the narrow gaps their affinities came out 0.4 to 0.6 eV too large, while wide-gap BN's ionisation energy was 1.5 eV too small. Those tests were all without HSE06."}, "notes": ["X lies along the layer's a, and Y along its b.", "The layer's values leave out spin–orbit coupling.", "The shortest contact between the crystal's layers is H–H.", "The layer was relaxed with about 14 Å of vacuum between its images, keeping its symmetry, and wasn't tested for distortions or unstable vibrations. Its cell is converged to about 0.3% by its stress, with any steps made between relaxations in fixed cells.", "The space group and the ground state are the bulk crystal's, as are the sizes of the errors in the later notes, though their warnings about the method hold for the layer too.", "The remaining notes are on the crystal's structure and ground state.", "The gap in r²SCAN+rVV10 is typically 20 to 30% too narrow, by our tests."], "caution": "Some of these results are doubtful; see the notes after them.", "structure": {"free_layer": {"layer_group_in_its_standard_setting": "p2_1/b11", "cell": {"a": 5.039, "b": 8.481, "gamma": 90.0}, "columns": ["element", "x", "y", "height_Å"], "atoms": [["Li", 0.6016, 0.1499, -0.088], ["Li", 0.8984, 0.6499, -0.088], ["Li", 0.1016, 0.3501, 0.088], ["Li", 0.3984, 0.8501, 0.088], ["H", 0.0366, 0.7613, -5.012], ["H", 0.4634, 0.2613, -5.012], ["H", 0.748, 0.2421, -3.975], ["H", 0.752, 0.7421, -3.975], ["H", 0.0297, 0.6159, -3.768], ["H", 0.4703, 0.1159, -3.768], ["H", 0.1951, 0.3434, -2.917], ["H", 0.3049, 0.8434, -2.917], ["H", 0.7432, 0.9618, -2.331], ["H", 0.7568, 0.4618, -2.331], ["H", 0.2432, 0.5382, 2.331], ["H", 0.2568, 0.0382, 2.331], ["H", 0.6951, 0.1566, 2.917], ["H", 0.8049, 0.6566, 2.917], ["H", 0.5297, 0.8841, 3.768], ["H", 0.9702, 0.3841, 3.768], ["H", 0.248, 0.2579, 3.975], ["H", 0.252, 0.7579, 3.975], ["H", 0.5366, 0.7387, 5.012], ["H", 0.9634, 0.2387, 5.012], ["C", 0.5318, 0.2366, -3.994], ["C", 0.9682, 0.7366, -3.994], ["C", 0.0901, 0.8478, -3.027], ["C", 0.4099, 0.3478, -3.027], ["C", 0.5423, 0.4519, -2.28], ["C", 0.9577, 0.9519, -2.28], ["C", 0.0935, 0.0612, -1.351], ["C", 0.4065, 0.5612, -1.351], ["C", 0.5935, 0.4388, 1.351], ["C", 0.9065, 0.9388, 1.351], ["C", 0.0423, 0.0481, 2.28], ["C", 0.4577, 0.5481, 2.28], ["C", 0.5901, 0.6522, 3.027], ["C", 0.9099, 0.1522, 3.027], ["C", 0.0318, 0.2634, 3.994], ["C", 0.4682, 0.7634, 3.994], ["O", 0.1632, 0.5407, -1.095], ["O", 0.3368, 0.0407, -1.095], ["O", 0.5441, 0.6716, -0.848], ["O", 0.9559, 0.1716, -0.848], ["O", 0.0441, 0.8284, 0.848], ["O", 0.4559, 0.3284, 0.848], ["O", 0.6632, 0.9593, 1.095], ["O", 0.8368, 0.4593, 1.095]], "relaxed_in": "r²SCAN+rVV10"}, "bulk_crystal": {"cell": {"a": 21.005, "b": 5.039, "c": 8.522, "beta": 104.27}, "sites": [["Li", "8f", 0.2459, 0.1477, 0.1474], ["H", "8f", 0.0055, 0.2856, 0.1081], ["H", "8f", 0.0564, 0.0002, 0.1263], ["H", "8f", 0.0678, 0.2726, 0.0041], ["H", "8f", 0.1079, 0.4445, 0.7551], ["H", "8f", 0.1359, -0.0057, 0.3925], ["C", "8f", 0.0557, 0.2162, 0.1173], ["C", "8f", 0.1025, 0.3406, 0.2569], ["C", "8f", 0.1386, 0.2088, 0.3841], ["C", "8f", 0.1839, 0.3442, 0.5214], ["O", "8f", 0.1966, 0.4125, 0.0088], ["O", "8f", 0.2082, 0.2066, 0.6466]], "relaxed_in": "r²SCAN+rVV10", "starting_structure": "a measured one from the Crystallography Open Database"}}, "values": {"exfoliation_energy_meV_per_Å2": 10.4, "exfoliation_energy_meV_per_atom": 9, "layer_band_gap_eV": 4.25, "layer_gap_is_direct": null, "layer_least_direct_gap_eV": 4.31, "layer_least_direct_gap_at": "Γ", "layer_band_gap_hse06_eV": 5.24, "layer_ionisation_energy_eV": 5.78, "layer_electron_affinity_eV": 1.53, "layer_magnetic_order": "none", "layer_thickness_between_outermost_nuclei_Å": 10.02, "layer_strain_when_freed_percent": {"least": -0.5, "greatest": 0.0}, "layer_spacing_in_the_crystal_Å": 10.18, "shortest_contact_between_layers_Å": 2.49}, "ground_state": {"method": "r²SCAN+rVV10", "program": "dft", "energy_above_hull_meV_per_atom": 129, "magnetic_order": "none"}, "notes_on_the_results": {"notes": ["The layer's gap comes out indirect, with its valence top at Γ and its conduction bottom at a point 0.9 of the way from Γ to X, but by under 0.1 eV, too little for the method to settle.", "In HSE06, by the DFT code, at the same positions and without spin–orbit coupling, the layer's gap is 5.24 eV, direct or nearly so. The crystal's gap in HSE06 is 5.02 eV."]}, "run_times": {"this_property": ["r²SCAN+rVV10 single point, 12 runs (48 atoms): from 9 s to 12 s (both of those: 45 k-points) on 16 vCPUs (AMD EPYC), summing to 2.1 min.", "r²SCAN+rVV10 relaxation in a fixed cell, 7 runs (48 atoms): from 14 s (15 k-points, cell with vacuum, 6 steps) to 25 s (45 k-points, 10 steps) on 16 vCPUs (AMD EPYC), summing to 2.2 min.", "r²SCAN+rVV10 single point with band energies, 2 runs (48 atoms, 15 k-points, cell with vacuum): 20 s (bands at 37 k-points) and 22 s (bands at 18 k-points) on 16 vCPUs (AMD EPYC).", "HSE06 single point with band energies (48 atoms, 6 k-points, bands at 2 k-points, cell with vacuum): 25 s on 32 vCPUs (AMD EPYC).", "HSE06 single point with band energies (48 atoms, 15 k-points, bands at 4 k-points): 28 s on 16 vCPUs (AMD EPYC).", "Together these used 1.7 vCPU-hours."]}}